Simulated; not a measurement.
{"formula": "Na2MgRh2O6", "space_group": "C2/m", "property": "orbital make-up of the electronic states", "method": {"name": "r²SCAN, with Löwdin's projections of the states", "program": "our DFT code", "known_error": "In our tests on 61 crystals, our DFT code and VASP agreed within 0.05 eV on a centre and 1 point on a share nine times in ten, but another choice of orbitals often changes a share by 10 to 60% of itself, and typically moves a centre by 0.1 eV, or by 0.3 for an early metal's d and 0.7 for a metal's p."}, "notes": ["Our DFT code projects the states on free atoms' orbitals, made orthogonal by Löwdin's method, and our own script averages over energy, so counts and shares are approximate.", "A shell's centre is the mean energy of the middle 80% of its filled states, over all its element's atoms, and its marks are the means around their 10% and 90% points. Its count includes its share of the bonds, so a formally empty shell has one too.", "What a shell has below the lowest energy that is counted, as in the 2s bands of N, O and F, is left out, so its count can be short.", "Energies are from the Fermi level, and states are counted down to −12 eV. A shell may have gaps between its marks, so its centre is a mean and needn't be a level. Weight in a distant band can pull a mark far out, and the centre too.", "Densities of states are of both spins, and are converged to about 5%, except beside narrow peaks and in dips. Those at the Fermi level are averaged over about 0.1 eV, so beside a steep edge they take in its tail.", "The rest of the states lies in shells that aren't named, such as most elements' outer s, or in no orbital, as between the atoms. Most metals' empty p shells aren't projected on, so their neighbours' counts and shares take in part of that weight.", "The remaining notes are on the crystal's structure and ground state.", "Without a U, r²SCAN can turn an insulating oxide or halide with moments into a metal.", "r²SCAN can give a metal moments that are too large, or that the real one lacks, and can choose the wrong order."], "caution": "The crystal's structure or ground state is in some doubt; see the notes after the results.", "structure": {"cell": {"a": 5.241, "b": 8.89, "c": 5.668, "beta": 106.89}, "sites": [["Na", "4g", 0, 0.1694, 0], ["Mg", "2c", 0, 0, 0.5], ["Rh", "4h", 0, 0.3403, 0.5], ["O", "4i", 0.2672, 0, 0.2936], ["O", "8j", 0.2276, 0.1749, 0.6903]], "relaxed_in": "r²SCAN", "starting_structure": "a calculated one from the Alexandria database"}, "values": {"filled_shells": {"Rh 4d": {"electrons_per_atom": 7.0, "centre_eV": -3.3, "lower_mark_eV": -6.1, "upper_mark_eV": -0.4}, "O 2p": {"electrons_per_atom": 5.0, "centre_eV": -3.51, "lower_mark_eV": -5.9, "upper_mark_eV": -1.1}}, "states_at_the_fermi_level_per_eV_per_atom": 0.18, "mean_states_per_eV_per_atom_in_ranges_from_the_fermi_level": {"−1.5 to 0 eV": 0.57, "−0.3 to 0 eV": 0.39, "0 to 0.3 eV": 0.3, "0 to 1.5 eV": 0.12}, "shares_at_the_fermi_level_percent": {"Rh 4d": 55, "O 2p": 43, "the rest": 3}, "states_at_the_fermi_level_per_eV_per_atom_of_its_element": {"Rh 4d": 0.53, "O 2p": 0.14}}, "ground_state": {"method": "r²SCAN", "program": "our DFT code", "energy_above_hull_meV_per_atom": 16, "magnetic_order": "antiferromagnetic", "kind_of_order_is_decided_in_this_method": false}, "notes_on_the_results": {"notes": ["Within 1.5 eV of the Fermi level the density of states, per eV and atom and averaged over about 0.1 eV, is highest (1.09) at −0.45 eV. It stays above half of that from −1.03 to −0.23 eV. Within 1.5 eV of the Fermi level it is lowest (0.000) at +1.40 eV.", "The remaining notes are on the crystal's structure and ground state.", "The magnetic order is undecided, since the lowest states are too close to rank with confidence.", "The ground state leaves out spin–orbit coupling, which is strong on Rh, and can change or remove the moments, and with them the order and any gap."]}, "run_times": {"this_property": ["Our DFT code, r²SCAN single point with density of states (22 atoms, 256 k-points, 1,350-point k-mesh for the density of states, spin-polarised): 3.9 min on 16 vCPUs (Intel Xeon)."]}}